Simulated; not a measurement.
{"formula": "BaSm2PdO5", "space_group": "P4/mbm", "property": "band gap", "method": {"name": "HSE06, without phonons or spin–orbit coupling", "program": "our DFT code", "known_error": "We have no test on such crystals, and in our tests on nine compounds of Pd, Pt or Ir without moments, none an oxide, fluoride or chloride, HSE06 missed the measured gap by 0.3 eV on average, either way."}, "notes": ["If this gap lies between the filled and the empty d levels of Pd, excitations within that shell can absorb light far below it.", "HSE06's band edges were sought on its k-mesh, at points where the ground state's bands lie at or near their edges, and where its own levels pointed to a narrower gap. So a place that symmetry doesn't fix is usually taken from those bands, and is only rough.", "Real 4f levels can lie within the gap, and absorb light below it.", "Coordinates of k are in the reciprocal axes of the conventional cell.", "The remaining notes are on the crystal's structure and ground state.", "Sm is calculated as trivalent, with its 4f electrons held in the core, so their moment and levels are left out. Its PAW file is pslibrary's, regenerated with an added f projector that was set by agreement with VASP.", "Sm's empty 4f level may really lie below the conduction band, and narrow the gap."], "values": {"band_gap_eV": 4.03, "gap_type": "indirect", "valence_top_at": "Z", "conduction_bottom_at": "near k = (0.27, 0.27, 0.5)", "least_direct_gap_eV": 4.13, "least_direct_gap_at": "near k = (0.2, 0.2, 0.42)"}, "structure": {"cell": {"a": 6.665, "c": 5.894}, "sites": [["Ba", "2a", 0, 0, 0], ["Sm", "4h", 0.1727, 0.6727, 0.5], ["Pd", "2d", 0, 0.5, 0], ["O", "2b", 0, 0, 0.5], ["O", "8k", 0.3592, 0.8592, 0.2534]], "relaxed_in": "r²SCAN", "starting_structure": "a measured one from the Crystallography Open Database"}, "ground_state": {"method": "r²SCAN", "program": "our DFT code", "energy_above_hull_meV_per_atom": 0, "band_gap_eV": 2.65, "magnetic_order_without_4f_moments": "none"}, "run_times": {"this_property": ["Our DFT code, HSE06 single point with band energies (18 atoms, 36 k-points, bands at 7 k-points): 4.1 min on 16 vCPUs (AMD EPYC)."]}}